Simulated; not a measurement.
{"formula": "IrCu5Zn6", "space_group": "Cmmm", "property": "optical response and colour of a metal", "method": {"name": "r²SCAN", "program": "dft", "known_error": "In our tests on 21 metals, its reflectance near 633 nm missed the measured one by 4 percentage points in the median, but by 19 to 28 in copper, TiN and AuAl₂, and in an earlier test by 38 in VN."}, "notes": ["The spectrum is that of independent particles, without local fields or spin–orbit coupling. The free electrons' damping isn't calculated, but taken as 0.1 eV. The transitions between bands are smeared by 0.1 eV, and their lifetimes, which would smooth peaks and dips, are left out.", "A reflectance is a flat surface's at normal incidence, and the colour is that of its mirror reflection in daylight. They and ε are means over polarisations. The film is free-standing and has that mean ε, and the sunlight is AM1.5G. The sphere is far smaller than the wavelength, and a value for a range is a mean over photon energy.", "r²SCAN puts the filled d bands of Cu too high, so any transitions from them begin too low, in a true metal by some tenths of an eV.", "The lowest plasmon is taken as the first energy at which ε₁ rises through zero with an ε₂ under 2, or under 5 if that zero is sharp. The strongest peak of energy loss can lie far higher. Over 8 eV ε₁ often grazes zero, so the plasmon can be many eV wide, and another zero could have counted. Its energy hasn't been tested against measurement."], "values": {"unscreened_plasma_energy_of_free_electrons_eV": 5.71, "least_unscreened_plasma_energy_over_polarisations_eV": 5.16, "polarisation_of_plasmon_and_onset": "along a", "lowest_plasmon_eV": 13.78, "interband_onset_eV": null, "reflectance_percent": {"450 nm": 51, "550 nm": 62, "633 nm": 72, "650 nm": 73}, "permittivity_at_633_nm": {"ε1": -13, "ε2": 11}, "interband_ε2": {"0.5 eV": 120, "0.75 eV": 81, "1 eV": 54, "1.25 eV": 31, "1.5 eV": 19, "2 eV": 11, "3 eV": 11, "5 eV": 7.7}, "plasmonic_quality_−ε1/ε2_at_633_nm": 1.2, "colour_CIELAB": {"L*": 83, "a*": 3, "b*": 11, "C*": 11}, "sunlight_absorbed_by_an_opaque_piece_percent": 27, "daylight_through_a_10_nm_film_percent": 34, "width_of_hyperbolic_range_eV": 0.0, "absorption_of_a_small_sphere_in_water_um2_per_um3": {"400 to 700 nm": 21, "700 to 1350 nm": 2.7}, "mean_interband_ε2_from_800_to_2500_nm": 57}, "structure": {"cell": {"a": 3.772, "b": 11.374, "c": 7.104}, "sites": [["Ir", "2a", 0, 0, 0], ["Cu", "2d", 0, 0, 0.5], ["Cu", "4i", 0, 0.3295, 0], ["Cu", "4j", 0, 0.33, 0.5], ["Zn", "4l", 0, 0.5, 0.2542], ["Zn", "8n", 0, 0.1664, 0.2522]], "relaxed_in": "r²SCAN", "starting_structure": "a calculated one from the Alexandria database"}, "ground_state": {"method": "r²SCAN", "program": "dft", "energy_above_hull_meV_per_atom": 33, "magnetic_order": "none"}, "notes_on_the_results": {"notes": ["The free electrons' plasma energy is 5.71 eV (6.3 along a, 5.2 along b and 5.6 along c). The plasmon is given for light polarised along a, where the crystal conducts best. With the transitions between bands, the lowest plasmon lies at 13.78 eV, where that polarisation's ε₁ rises through zero and ε₂, with the free electrons' part, is 1.4.", "For light polarised along a, the ε₂ of the transitions between bands is already over 1 at 0.3 eV, the lowest energy that is looked at, so no onset is given. A clear window, in which it stays under 1 just above the plasmon, is looked for only where the plasmon lies under 5 eV.", "At 633 nm, by axis, ε is −8.6 + 11i along a, −12 + 12i along b and −19 + 11i along c. Depending on the polarisation, it reflects 64% along a, 70% along b and 81% along c, a contrast of 17 points.", "The absorption of a small sphere of it in water has no strong, clear peak between 0.5 and 5 eV, but rises to 70 μm² per μm³ by 5 eV. The sphere's plasmon needs ε₁ near −3.5 and a small ε₂."]}, "run_times": {"this_property": ["r²SCAN single point with independent-particle optics (12 atoms, 400 k-points, 149 bands, k·p interpolation between the k-points): 3.0 min on 4 vCPUs (AMD EPYC)."]}}